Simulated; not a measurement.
{"material": "amorphous Al₃₉B₂₂Ca₂₀Si₁₉ oxide", "family": "silicate glasses and oxynitrides", "design": {"base": "Al", "second": "Si", "second_percent": 19, "third": "Ca", "third_percent": 20, "fourth": "B", "fourth_percent": 22, "nitrogen": 0}, "nominal_atomic_percent": {"Al": 15.63, "B": 8.82, "Ca": 8.02, "O": 59.92, "Si": 7.62}, "method": "One cell of this glass, which learned potentials quenched from the melt and DFT then relaxed. One cell's values scatter about the glass's. Springs kept the hot anions from pairing. So fast a quench leaves more disorder than a real glass has, and the composition may really crystallise or unmix. VASP then calculated the cells in r²SCAN+rVV10 at one k-point, without spin. A learned potential proposes how the ions follow a strain or a field, and directions in which it slides are pinned. That can leave one cell's modulus a fifth too high. The moduli are Voigt's averages, an upper bound. Neighbours are counted within 1.32 times the cation's usual distance to its three nearest anions, and their means are over the cations. The mean bond length averages each kind of bond's median. The formation energy is from the elements' crystals and molecules, with no correction. The electrons' responses are plain r²SCAN's. The spectrum is of independent electrons on a finer mesh, with the empty bands raised by HSE06's shift. Tauc's line is fitted where α is 30,000 to 200,000 per cm, and no gap is given where it ends well below the cells' lowest transitions. The index is at 633 nm, from ε∞ in a finite field, with that spectrum's dispersion.", "check_against_measurements": {"summary": "Against measurements on dense films and bulk glasses of oxides and oxynitrides, this method's mean error, and its root-mean-square error in a change, were: density 1% low and 5% (45 cases); Young's modulus 18% low and 21% (29 cases); index 1% high and 3% (34 cases); dielectric constant κ 3% low and 37% (76 cases); Tauc gap 13% low and 23% (31 cases, and 1 with no value). Over amorphous materials of all sorts, they were 1% high and 2% for 50 bond lengths, and 1% high and 13% for 53 coordination numbers. No formation energy or thermal conductivity was compared.", "properties": {"density": {"bar": "met", "least_change_taken_as_resolved": "12%"}, "Young's modulus": {"bar": "missed, with an error in a change of 21% (23% among films), against a bar of 11% and 64% for predicting no change", "least_change_taken_as_resolved": "26%"}, "refractive index": {"bar": "missed, with an error in a change of 4.1% among films, against a bar of 3.5% and 19% for predicting no change", "least_change_taken_as_resolved": "7%"}, "dielectric constant κ": {"bar": "missed, with an error in a change of 37% (45% among films), against a bar of 15% and 90% for predicting no change", "least_change_taken_as_resolved": "57%"}, "Tauc gap": {"bar": "missed, with an error in a change of 23%, against a bar of 9% and 39% for predicting no change", "least_change_taken_as_resolved": "26%"}, "mean bond length": {"bar": "missed, with an error in a change of 2.7% among films, against a bar of 2% and 22% for predicting no change", "least_change_taken_as_resolved": "4%"}, "mean coordination number": {"bar": "missed, with an error in a change of 13% (15% among films), against a bar of 10% and 69% for predicting no change", "least_change_taken_as_resolved": "17%"}}}, "atoms_in_the_cell": {"Al": 16, "B": 8, "Ca": 8, "O": 60, "Si": 8}, "density_g_per_cm3": 2.573, "youngs_modulus_gpa": 65.9, "mean_coordination": 4.425, "mean_bond_length_angstrom": 1.884, "formation_energy_ev_per_atom": -3.067, "bulk_modulus_gpa": 58.72, "shear_modulus_gpa": 25.096, "failures": [], "structure_from_the_learned_potential": {"cubic_cell_side_angstrom": 10.925, "positions_angstrom": {"Al": [[5.193, 6.305, 7.018], [8.541, 0.301, 0.813], [9.521, 9.424, 9.537], [6.332, 9.457, 2.36], [10.543, 6.503, 10.318], [10.117, 2.597, 5.147], [6.738, 6.496, 0.223], [1.399, 4.139, 5.779], [0.459, 9.902, 2.402], [8.326, 4.706, 8.982], [5.169, 9.065, 10.479], [7.699, 1.441, 3.44], [1.086, 4.512, 0.729], [0.602, 4.236, 8.803], [2.574, 7.579, 9.069], [3.467, 5.979, 4.726]], "B": [[7.125, 8.454, 4.757], [2.695, 5.433, 7.347], [2.372, 8.385, 3.536], [7.97, 3.76, 3.661], [7.298, 2.162, 10.047], [6.403, 10.887, 4.799], [5.211, 1.434, 6.462], [0.866, 9.556, 5.004]], "Ca": [[4.377, 4.159, 10.123], [4.409, 9.299, 6.415], [8.961, 10.082, 6.075], [8.719, 5.722, 5.876], [1.37, 1.511, 10.358], [8.857, 3.821, 1.039], [3.384, 7.234, 1.227], [6.242, 5.858, 3.117]], "O": [[7.809, 9.589, 1.247], [6.32, 0.034, 3.285], [8.527, 2.815, 4.5], [0.065, 10.098, 4.105], [6.498, 9.536, 5.404], [5.194, 0.53, 5.428], [1.731, 2.492, 6.307], [7.285, 1.248, 0.111], [1.411, 0.34, 7.889], [8.95, 1.026, 2.308], [9.723, 10.788, 10.552], [10.584, 5.49, 0.816], [6.066, 2.3, 9.355], [1.876, 4.84, 4.188], [5.444, 4.793, 8.1], [5.246, 5.888, 0.846], [0.309, 2.534, 8.539], [0.216, 2.175, 3.825], [3.044, 7.223, 3.508], [6.287, 5.295, 5.861], [2.543, 2.64, 2.74], [7.63, 5.193, 10.515], [0.361, 9.456, 6.281], [10.141, 8.755, 1.968], [10.091, 5.171, 9.149], [6.555, 8.145, 3.541], [8.358, 2.972, 9.811], [8.215, 9.19, 8.344], [8.06, 6.49, 8.201], [5.885, 7.848, 7.618], [4.331, 7.127, 5.718], [7.851, 7.038, 1.521], [8.258, 5.057, 3.666], [0.083, 9.155, 8.762], [10.285, 1.289, 6.369], [7.628, 0.626, 5.05], [1.371, 5.099, 7.469], [8.222, 7.925, 5.303], [4.604, 0.977, 7.609], [5.779, 2.665, 6.351], [3.208, 4.895, 6.21], [2.519, 4.99, 1.604], [1.925, 8.906, 2.375], [7.914, 3.984, 7.391], [4.256, 4.789, 3.589], [3.387, 6.249, 8.164], [10.562, 4.175, 5.754], [2.474, 8.822, 7.789], [2.126, 9.012, 4.779], [9.414, 7.928, 10.576], [1.052, 0.534, 1.78], [6.595, 7.933, 10.042], [1.766, 4.089, 10.096], [5.245, 10.589, 9.692], [3.755, 8.151, 10.135], [3.597, 1.855, 9.958], [7.156, 3.123, 2.734], [5.096, 8.983, 1.288], [0.419, 2.937, 1.243], [1.258, 6.941, 9.979]], "Si": [[6.367, 4.052, 6.947], [7.258, 7.849, 8.484], [8.84, 8.265, 1.215], [4.852, 1.15, 9.244], [2.85, 4.22, 3.0], [0.695, 1.674, 7.216], [1.008, 2.011, 2.481], [1.121, 9.671, 7.705]]}}, "structure_relaxed_by_dft": {"cubic_cell_side_angstrom": 10.93, "positions_angstrom": {"Al": [[5.152, 6.298, 6.979], [8.577, 0.277, 0.844], [9.474, 9.425, 9.491], [6.354, 9.427, 2.363], [10.565, 6.563, 10.271], [10.116, 2.567, 5.224], [6.68, 6.501, 0.222], [1.413, 4.11, 5.838], [0.375, 9.954, 2.356], [8.303, 4.764, 8.928], [5.181, 9.089, 10.529], [7.767, 1.341, 3.475], [0.931, 4.557, 0.815], [0.524, 4.206, 8.863], [2.609, 7.586, 9.071], [3.389, 6.005, 4.704]], "B": [[7.166, 8.432, 4.771], [2.706, 5.411, 7.392], [2.352, 8.454, 3.488], [7.974, 3.677, 3.647], [7.526, 2.232, 10.021], [6.405, 10.852, 4.818], [5.252, 1.408, 6.454], [0.888, 9.618, 4.967]], "Ca": [[4.93, 4.152, 10.2], [4.366, 9.287, 6.354], [8.994, 10.072, 6.114], [8.75, 5.7, 5.821], [1.599, 1.671, 10.393], [8.791, 3.874, 1.03], [3.294, 7.24, 1.198], [6.183, 5.865, 3.185]], "O": [[7.771, 9.558, 1.189], [6.367, 10.919, 3.3], [8.548, 2.777, 4.526], [0.026, 10.077, 4.076], [6.481, 9.489, 5.404], [5.188, 0.503, 5.416], [1.751, 2.458, 6.35], [7.518, 1.501, 0.233], [1.441, 0.318, 7.949], [9.027, 0.784, 2.416], [9.67, 10.762, 10.524], [10.461, 5.572, 0.773], [6.321, 2.241, 9.279], [1.807, 4.847, 4.233], [5.435, 4.773, 8.026], [5.214, 5.918, 0.929], [0.328, 2.5, 8.585], [0.234, 2.1, 3.94], [2.982, 7.26, 3.483], [6.272, 5.307, 5.794], [2.448, 2.684, 2.683], [7.29, 5.077, 10.383], [0.413, 9.521, 6.255], [10.117, 8.742, 1.919], [10.064, 5.256, 9.107], [6.652, 8.119, 3.525], [8.551, 3.075, 9.745], [8.151, 9.194, 8.321], [8.011, 6.498, 8.198], [5.832, 7.839, 7.599], [4.315, 7.124, 5.663], [7.874, 6.971, 1.443], [8.212, 4.99, 3.616], [0.006, 9.117, 8.677], [10.294, 1.26, 6.438], [7.629, 0.586, 5.11], [1.408, 5.015, 7.567], [8.262, 7.918, 5.341], [4.744, 0.927, 7.643], [5.782, 2.655, 6.3], [3.182, 4.913, 6.21], [2.349, 5.092, 1.668], [1.866, 8.958, 2.332], [7.914, 4.008, 7.337], [4.174, 4.801, 3.57], [3.416, 6.276, 8.146], [10.575, 4.149, 5.818], [2.47, 8.812, 7.791], [2.172, 9.126, 4.729], [9.387, 7.931, 10.515], [0.986, 0.595, 1.752], [6.556, 7.923, 10.039], [1.579, 4.019, 10.228], [5.384, 10.643, 9.823], [3.755, 8.223, 10.14], [3.836, 1.986, 9.967], [7.217, 2.982, 2.716], [5.085, 8.956, 1.33], [0.202, 3.043, 1.417], [1.292, 6.974, 9.999]], "Si": [[6.369, 4.051, 6.872], [7.199, 7.855, 8.468], [8.826, 8.241, 1.154], [5.03, 1.17, 9.258], [2.748, 4.256, 2.999], [0.715, 1.643, 7.27], [0.899, 2.036, 2.521], [1.119, 9.667, 7.711]]}}, "run_times": ["melt and quench on the learned potential PET-MAD-S 1.6 (with VASP's single points, to correct its pressure), 6 runs (97 to 100 atoms): 5,934 to 7,610 s each on 4 vCPUs (AMD EPYC).", "r²SCAN+rVV10 relaxation in VASP, 6 runs (97 to 100 atoms): 254 to 768 s each on 16 vCPUs (AMD EPYC).", "r²SCAN response to a field in VASP, 4 runs (97 to 100 atoms): 621 to 1,123 s each on 16 vCPUs (AMD EPYC, Intel Xeon).", "r²SCAN+rVV10 force constants in VASP, 4 runs (97 to 100 atoms): 393 to 502 s each on 16 vCPUs (AMD EPYC, Intel Xeon).", "r²SCAN+rVV10 elastic constants in VASP, 5 runs (97 to 100 atoms): 526 to 693 s each on 16 vCPUs (AMD EPYC).", "HSE06 levels in VASP, 4 runs (97 to 100 atoms): 110 to 149 s each on 16 vCPUs (AMD EPYC).", "r²SCAN optical spectrum in VASP, 4 runs (97 to 100 atoms): 405 to 576 s each on 16 vCPUs (AMD EPYC, Intel Xeon).", "r²SCAN+rVV10 elastic constants in VASP, with no result: 554 s on 16 vCPUs (AMD EPYC)."]}